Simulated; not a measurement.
{"formula": "Ti2VMo6", "space_group": "C2/m", "property": "orbital make-up of the electronic states", "method": {"name": "r²SCAN, with Löwdin's projections of the states", "program": "our DFT code", "known_error": "In our tests on 61 crystals, our DFT code and VASP agreed within 0.05 eV on a centre and 1 point on a share nine times in ten, but another choice of orbitals often changes a share by 10 to 60% of itself, and typically moves a centre by 0.1 eV, or by 0.3 for an early metal's d and 0.7 for a metal's p."}, "notes": ["Our DFT code projects the states on free atoms' orbitals, made orthogonal by Löwdin's method, and our own script averages over energy, so counts and shares are approximate.", "A shell's centre is the mean energy of the middle 80% of its filled states, over all its element's atoms, and its marks are the means around their 10% and 90% points. Its count includes its share of the bonds, so a formally empty shell has one too.", "Energies are from the Fermi level, and states are counted down to −17 eV. A shell may have gaps between its marks, so its centre is a mean and needn't be a level. Weight in a distant band can pull a mark far out, and the centre too.", "Densities of states are of both spins, and are converged to about 5%, except beside narrow peaks and in dips. Those at the Fermi level are averaged over about 0.1 eV, so beside a steep edge they take in its tail.", "The rest of the states lies in shells that aren't named, such as most elements' outer s, or in no orbital, as between the atoms. Most metals' empty p shells aren't projected on, so their neighbours' counts and shares take in part of that weight."], "caution": "The crystal's structure or ground state is in some doubt; see the notes after the results.", "values": {"filled_shells": {"Ti 3d": {"electrons_per_atom": 2.8, "centre_eV": -1.61, "lower_mark_eV": -3.6, "upper_mark_eV": -0.3}, "V 3d": {"electrons_per_atom": 3.8, "centre_eV": -1.53, "lower_mark_eV": -3.4, "upper_mark_eV": -0.3}, "Mo 4d": {"electrons_per_atom": 5.3, "centre_eV": -2.31, "lower_mark_eV": -4.0, "upper_mark_eV": -0.7}}, "states_at_the_fermi_level_per_eV_per_atom": 0.76, "mean_states_per_eV_per_atom_in_ranges_from_the_fermi_level": {"−1.5 to 0 eV": 1.18, "−0.3 to 0 eV": 0.92, "0 to 0.3 eV": 0.62, "0 to 1.5 eV": 0.65}, "shares_at_the_fermi_level_percent": {"Mo 4d": 39, "Ti 3d": 27, "V 3d": 17, "the rest": 16}, "states_at_the_fermi_level_per_eV_per_atom_of_its_element": {"Ti 3d": 0.93, "V 3d": 1.2, "Mo 4d": 0.45}}, "structure": {"cell": {"a": 12.954, "b": 4.377, "c": 5.221, "beta": 110.77}, "sites": [["Ti", "4i", 0.1128, 0, 0.563], ["V", "2a", 0, 0, 0], ["Mo", "4i", 0.2228, 0, 0.1225], ["Mo", "4i", 0.3351, 0, 0.6737], ["Mo", "4i", 0.4473, 0, 0.2227]], "relaxed_in": "r²SCAN", "starting_structure": "a calculated one from the Alexandria database"}, "ground_state": {"method": "r²SCAN", "program": "our DFT code", "energy_above_hull_meV_per_atom": 28, "magnetic_order": "ferromagnetic", "kind_of_order_is_decided_in_this_method": false}, "notes_on_the_results": {"notes": ["Within 1.5 eV of the Fermi level the density of states, per eV and atom and averaged over about 0.1 eV, is highest (1.38) at −1.05 eV. Within 1.5 eV of the Fermi level it is lowest (0.48) at +0.35 eV.", "The remaining notes are on the crystal's structure and ground state.", "The magnetic order is undecided, since the lowest states are too close to rank with confidence. DFT often gives a metal weak moments that the real one lacks, so this one's may not be real."]}, "run_times": {"this_property": ["Our DFT code, r²SCAN single point with density of states (9 atoms, 567 k-points, 3,584-point k-mesh for the density of states, spin-polarised): 3.0 min on 16 vCPUs (Intel Xeon)."]}}